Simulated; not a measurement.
{"formula": "CdIn2I2Cl2", "space_group": "C2/m", "property": "Bader charges", "method": {"name": "r²SCAN+rVV10, with Bader's analysis of the density", "program": "our DFT code", "known_error": "In our tests on over 100 crystals, our DFT code's and VASP's mean charges of an element differed by 0.01 e in the median, and by about 0.3 e at most, in perchlorates, where our DFT code's match a calculation with all the electrons."}, "notes": ["A Bader charge is not an oxidation state: in a salt it's usually smaller, and in an alloy it also counts how the atoms share the space.", "Our own script averages the atoms' charges, and gives any maximum of the density on a bond between two like atoms of a non-metal or metalloid to those atoms.", "The values leave out spin–orbit coupling.", "The remaining notes are on the crystal's structure and ground state.", "The gap of a halide in r²SCAN+rVV10 is typically 25 to 35% too narrow, by our tests."], "structure": {"cell": {"a": 14.882, "b": 4.296, "c": 8.741, "beta": 124.93}, "sites": [["Cd", "2a", 0, 0, 0], ["In", "4i", 0.1373, 0, 0.5708], ["I", "4i", 0.4363, 0, 0.1603], ["Cl", "4i", 0.2001, 0, 0.3043]], "relaxed_in": "r²SCAN+rVV10", "starting_structure": "a calculated one from the Alexandria database"}, "values": {"mean_charges_e": {"Cd": 1.01, "In": 0.74, "I": -0.54, "Cl": -0.7}, "mean_basin_volumes_Å3": {"Cd": 17.6, "In": 29.5, "I": 47.1, "Cl": 29.1}}, "ground_state": {"method": "r²SCAN+rVV10", "program": "our DFT code", "energy_above_hull_meV_per_atom": 38, "magnetic_order": "none"}, "run_times": {"this_property": ["Our DFT code, r²SCAN+rVV10 single point with Bader charges (7 atoms, 189 k-points): 45 s on 4 vCPUs (Intel Xeon)."]}}